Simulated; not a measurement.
{"formula": "ScMg2Au4Al", "space_group": "R-3m", "property": "Bader charges", "method": {"name": "r²SCAN, with Bader's analysis of the density", "program": "our DFT code", "known_error": "In our tests on over 100 crystals, our DFT code's and VASP's mean charges of an element differed by 0.01 e in the median, and by about 0.3 e at most, in perchlorates, where our DFT code's match a calculation with all the electrons."}, "notes": ["Sites are numbered by element in the order of the structure's list, and are given only where an element's atoms differ by 0.05 e or more.", "A Bader charge is not an oxidation state: in a salt it's usually smaller, and in an alloy it also counts how the atoms share the space.", "Our own script averages the atoms' charges, and gives any maximum of the density on a bond between two like atoms of a non-metal or metalloid to those atoms.", "Electrons between the atoms, as in an electride, count as an atom's unless the density has a maximum there.", "The values leave out spin–orbit coupling."], "values": {"mean_charges_e": {"Sc": 1.66, "Mg": 1.62, "Au": -1.63, "Al": 1.6}, "charges_of_unlike_sites_e": {"Au1": -1.57, "Au2": -1.68}, "mean_basin_volumes_Å3": {"Sc": 10.7, "Mg": 5.6, "Au": 27.4, "Al": 8.8}}, "structure": {"cell": {"a": 4.599, "c": 23}, "sites": [["Sc", "3a", 0, 0, 0], ["Mg", "6c", 0, 0, 0.2494], ["Au", "6c", 0, 0, 0.1263], ["Au", "6c", 0, 0, 0.3818], ["Al", "3b", 0, 0, 0.5]], "relaxed_in": "r²SCAN", "starting_structure": "a calculated one from the Alexandria database"}, "ground_state": {"method": "r²SCAN", "program": "our DFT code", "energy_above_hull_meV_per_atom": 68, "magnetic_order": "none"}, "run_times": {"this_property": ["Our DFT code, r²SCAN single point with Bader charges (8 atoms, 784 k-points): 22 s on 4 vCPUs (AMD EPYC)."]}}